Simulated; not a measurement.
{"material": "amorphous Al₇₆Hf₁₂Si₁₂ oxide", "nominal_atomic_percent": {"Al": 29.01, "Hf": 4.58, "O": 61.83, "Si": 4.58}, "how_its_cells_were_made": "The learned potential PET-MAD-S 1.6 cooled 6 melts of about 99 atoms (starting temperature 3100 to 3700 K) at 68 to 81 K/ps, with its pressure corrected to DFT's, to 45% of their starting temperature, and then to 300 K in a few ps. VASP, in r²SCAN+rVV10 without spin, then relaxed each glass's atoms and volume at 0 K. Springs kept the hot anions from pairing. So fast a quench leaves more disorder than a real glass has, and the composition may really crystallise or unmix.", "cell": "Number 2 of 6. One cell's values scatter about the glass's.", "atoms_in_the_cell": {"Al": 30, "Hf": 5, "O": 63, "Si": 4}, "structure": {"method": "A learned potential's quench, last relaxed in r²SCAN+rVV10 by our DFT code.", "cubic_cell_side_angstrom": 10.409, "positions_angstrom": {"Al": [[7.84, 4.83, 3.08], [1.57, 3.97, 8.88], [3.63, 6.39, 5.57], [6.12, 0.11, 7.94], [8.72, 5.8, 6.11], [3.84, 8.52, 7.47], [1.84, 6.77, 2.84], [4.43, 3.01, 5.08], [1.0, 8.14, 5.6], [6.27, 5.76, 0.67], [5.5, 3.33, 9.94], [6.54, 1.01, 0.52], [4.71, 8.57, 10.12], [7.56, 4.79, 8.28], [5.36, 5.14, 7.07], [8.85, 0.35, 9.37], [2.25, 4.2, 3.48], [7.14, 8.69, 1.35], [9.58, 2.68, 7.11], [0.81, 5.0, 5.74], [3.13, 1.27, 3.57], [9.74, 0.64, 1.4], [4.55, 10.09, 1.99], [3.18, 5.26, 0.83], [9.01, 7.52, 3.9], [5.17, 6.93, 2.97], [0.12, 2.11, 4.06], [2.45, 6.48, 8.19], [9.76, 6.65, 1.53], [0.97, 9.63, 3.3]], "Hf": [[8.88, 3.57, 0.14], [0.94, 0.46, 8.06], [8.88, 10.2, 5.75], [6.07, 9.24, 4.75], [1.57, 8.74, 10.4]], "O": [[1.81, 4.99, 7.26], [9.64, 1.67, 10.33], [5.75, 4.08, 8.38], [8.4, 7.74, 2.2], [3.23, 1.1, 1.71], [5.22, 9.11, 8.5], [1.43, 0.84, 3.88], [9.96, 9.14, 4.22], [7.47, 5.11, 10.01], [7.58, 3.14, 3.31], [0.02, 4.79, 9.57], [2.32, 5.71, 4.5], [4.86, 4.67, 0.5], [2.49, 7.59, 6.49], [0.34, 9.51, 6.55], [2.67, 5.35, 9.55], [10.34, 9.72, 9.4], [5.85, 2.12, 4.85], [8.31, 5.86, 4.38], [0.61, 9.84, 1.61], [4.39, 4.61, 5.73], [0.96, 3.61, 4.47], [4.36, 6.56, 7.33], [10.38, 6.68, 5.76], [1.89, 4.83, 1.95], [3.3, 1.66, 5.52], [7.05, 10.07, 6.55], [8.19, 10.22, 0.91], [9.27, 0.85, 7.68], [7.82, 8.29, 5.06], [8.52, 3.33, 8.43], [2.34, 2.97, 10.19], [9.01, 4.92, 1.7], [4.95, 1.32, 7.46], [3.46, 8.99, 0.98], [7.01, 2.74, 0.32], [3.55, 3.06, 3.53], [2.73, 10.19, 7.36], [3.67, 6.51, 2.16], [9.59, 1.72, 5.47], [0.86, 2.51, 7.89], [0.05, 6.67, 3.16], [4.54, 9.53, 6.08], [1.24, 7.21, 1.15], [6.38, 5.7, 2.44], [9.67, 4.27, 6.27], [3.17, 7.98, 9.11], [6.03, 7.45, 0.33], [4.91, 7.24, 4.67], [1.93, 8.31, 3.94], [9.79, 1.9, 2.53], [8.86, 6.16, 7.94], [6.01, 1.24, 2.24], [5.72, 9.83, 0.62], [4.68, 1.79, 10.16], [2.24, 0.41, 9.77], [5.92, 8.58, 2.74], [0.88, 7.23, 8.71], [7.13, 0.62, 9.22], [9.31, 7.12, 10.32], [7.03, 5.36, 6.67], [4.27, 10.31, 3.7], [7.52, 0.36, 4.09]], "Si": [[3.88, 0.58, 6.55], [6.79, 1.77, 3.58], [9.98, 6.36, 9.1], [3.07, 1.59, 0.15]]}}, "density": {"method": "The volume that VASP's r²SCAN+rVV10 gave after the learned potential's quench.", "known_error": "It was 4% from the measured density (root mean square) in 45 oxide glasses and dense films.", "g_per_cm3": 4.16}, "thermal_conductivity": {"method": "Calculated by the harmonic theory of Allen and Feldman, in r²SCAN+rVV10 without spin, by our plane-wave PAW DFT code. That relaxed the cell's atoms again at its volume, to 0.003 eV/Å, and found its force constants by perturbation theory, at 500 eV and Γ. They were interpolated to 4×4×4 wavevectors, with the long-ranged forces of the Born charges. A mode's diffusivity sums its couplings to the others by the heat flux, and we gave that sum's delta function a Gaussian's standard deviation of 1.5 meV, which is four spacings of the lower half of the modes. The modes have Bose–Einstein statistics, and the structure is frozen at every temperature. Anharmonicity, the long free paths of sound waves, any electrons' heat and a film's interfaces are left out.", "known_error": "It usually reads low, and it failed its check on films. For about 55 bulk oxide glasses at room temperature, it gave a median 0.8 of the measured value, and 0.65 to 1.1 for eight in ten. About a quarter of those were measured as diffusivities, which we multiplied by our own heat capacities. For 19 oxide and nitride films the median was 0.8 too, but that range was 0.5 to 1.6, and it predicted the changes between one laboratory's films no better than assuming none. In–Zn and In–Ga–Zn oxides read 0.45 to 0.75, and no oxide of Hf or Zr could be checked. Other temperatures are nearly unchecked, and the cold values can be much lower still, as Si₃N₄'s was at 100 K.", "at_300_k_w_per_m_k": 1.21, "along_x_y_and_z_at_300_k_w_per_m_k": [1.16, 1.15, 1.32], "by_temperature_w_per_m_k": {"100 K": 0.451, "150 K": 0.718, "200 K": 0.93, "250 K": 1.09, "300 K": 1.21, "400 K": 1.36, "500 K": 1.45, "600 K": 1.51}}, "dielectric_response": {"method": "Perturbation theory in r²SCAN+rVV10 by our DFT code, on a shifted 2×2×2 mesh, with the ions' part from the harmonic modes at Γ. One soft mode can dominate that part in a cell.", "known_error": "These weren't themselves checked against measurements. In 356 oxide cells both constants were a median 2% above those of a method in VASP, whose static constant erred by about 25% against measured oxides. That one was 1.6 to 1.8 times too high for five of nine films with much La or Zr, and only 0.4 to 0.6 of the four highest measured constants, those of Nb₂O₅, SrTa₂O₆, LaLuO₃ and a bismuth borate.", "electronic_dielectric_constant": 2.99, "static_dielectric_constant": 9.67, "mean_born_charges_e": {"Al": 2.83, "Hf": 4.52, "O": -1.91, "Si": 3.21}}, "run_times": ["r²SCAN+rVV10 relaxation, perturbation theory with a field and Allen–Feldman sums in our DFT code (102 atoms): 425 s on 16 vCPUs (AMD EPYC)."]}